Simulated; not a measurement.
{"formula": "K3Li2ZnF8", "space_group": "C2/m", "property": "Bader charges", "method": {"name": "r²SCAN, with Bader's analysis of the density", "program": "our DFT code", "known_error": "In our tests on over 100 crystals, our DFT code's and VASP's mean charges of an element differed by 0.01 e in the median, and by about 0.3 e at most, in perchlorates, where our DFT code's match a calculation with all the electrons."}, "notes": ["Sites are numbered by element in the order of the structure's list, and are given only where an element's atoms differ by 0.05 e or more.", "A Bader charge is not an oxidation state: in a salt it's usually smaller, and in an alloy it also counts how the atoms share the space.", "Our own script averages the atoms' charges, and gives any maximum of the density on a bond between two like atoms of a non-metal or metalloid to those atoms.", "The remaining notes are on the crystal's structure and ground state.", "Where the moments lie on non-metals, the gap in r²SCAN can be far narrower than a hybrid functional's.", "r²SCAN can choose the wrong magnetic order, or give one to a crystal that really has none."], "caution": "The crystal's structure or ground state is in some doubt; see the notes after the results.", "values": {"mean_charges_e": {"K": 0.9, "Li": 0.9, "Zn": 1.51, "F": -0.75}, "charges_of_unlike_sites_e": {"F1": -0.85, "F2": -0.47, "F3": -0.84}, "mean_basin_volumes_Å3": {"K": 18.9, "Li": 2.8, "Zn": 8.4, "F": 15.7}}, "structure": {"cell": {"a": 9.807, "b": 5.692, "c": 7.202, "beta": 94.1}, "sites": [["K", "2a", 0, 0, 0], ["K", "4i", 0.3313, 0, 0.3545], ["Li", "4i", 0.3441, 0, 0.762], ["Zn", "2c", 0, 0, 0.5], ["F", "4i", 0.1616, 0, 0.7007], ["F", "4i", 0.4011, 0, 0.0139], ["F", "8j", 0.0879, 0.2428, 0.3439]], "relaxed_in": "r²SCAN", "starting_structure": "a calculated one from the Alexandria database"}, "ground_state": {"method": "r²SCAN", "program": "our DFT code", "energy_above_hull_meV_per_atom": 43, "magnetic_order": "antiferromagnetic", "kind_of_order_is_decided_in_this_method": false}, "notes_on_the_results": {"notes": ["The basins leave out 2% of the cell, where the density is under 0.001 electrons per bohr³.", "The remaining notes are on the crystal's structure and ground state.", "The crystal's relaxation began in space group P-3m1 with 14 atoms in the primitive cell, and didn't keep that symmetry.", "The magnetic order is undecided, since a start with parallel spins from this structure ends lower.", "Against the structure on which the magnetic orders were first compared, the lowest one's relaxation strains the crystal by up to 4.4% and shifts atoms by up to 0.67 Å.", "Relaxed from the crystal's structure, a start with parallel spins ends as low or lower, so the magnetic order is in doubt."]}, "run_times": {"this_property": ["Our DFT code, r²SCAN single point with Bader charges (56 atoms, 144 k-points, spin-polarised): 5.5 min on 16 vCPUs (Intel Xeon)."]}}